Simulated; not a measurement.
{"material": "amorphous La₀.₉Sr₀.₁O₁.₄₅ on Si", "family": "amorphous insulators on silicon, germanium and other cubic channels", "design": {"channel": "Si", "host": "La", "guest": "Sr", "share": 0.1, "nitrogen": 0}, "what": "one cell of amorphous La₀.₉Sr₀.₁O₁.₄₅", "formula": "La34Sr4O55", "method": "Quenched from the melt with the learned potential PET-MAD, which also gave the vibrations, and relaxed with its cell in r²SCAN (our DFT code). The gap with vibrations is from one snapshot, so its difference from the gap at rest is noisy. A gap is at Γ. It passes over one filled level for every 20 anions, and up to as many empty ones that are spread over fewer than ten atoms. The optical permittivity is from r²SCAN in VASP.", "check_against_measurements": {"summary": "This method failed its check, against internal photoemission from one group on 12 channels and photoemission from seven groups on silicon. Between channels, a change in the insulator's conduction edge over the channel's valence edge was 0.68 eV off (root mean square), where 0.5 was allowed and predicting no change gives 0.70. A change of insulator was 0.69 eV off for electrons, against 0.64, and 0.87 for holes, against 0.92. Without silica, both were about twice as far off as predicting no change. Against internal photoemission, the conduction edges of insulators other than silica lay 0.5 eV too low on silicon, on average, and 0.5 eV too high on germanium. Barriers for holes were 0.7 eV too high on average, and Al₂O₃'s and HfO₂'s on silicon 0.9 to 2.3 eV too high. Nine of the alloy channels weren't compared, SiGe among them. The channel's gap, which the barrier for electrons subtracts, is unchecked, as are the density, the permittivity and the bonds.", "properties": {}}, "caveats": ["By our own rule, a cell is partly crystallised if its cations' strongest Bragg peak is over half a perfect crystal's. Glassy ones have 0.15 to 0.4 of it, and some lie between.", "The hybrid's gaps of these glasses can miss those of real films by about 2 eV either way. Silica's is 9.9 eV against a measured 8.9 (Afanas'ev and Stesmans, 2000)."], "quench_ps": 13.8, "partly_crystallised": false, "density_g_cm3": 5.437, "optical_permittivity_zz": 3.815, "gap_ev": {"r2scan": 3.083, "hse06": 4.043, "dielectric_dependent_pbe0": 4.876, "dielectric_dependent_pbe0_with_vibrations": 4.535}, "cations": {"La": {"anions_around": 5.882, "median_bond_angstrom": 2.431}, "Sr": {"anions_around": 5.0, "median_bond_angstrom": 2.471}}, "largest_force_left_ev_angstrom": 0.023, "structure_from_learned_potential": {"lattice_angstrom": [[12.197, 0.0, 0.0], [0.0, 12.197, 0.0], [0.0, 0.0, 12.197]], "sites_fractional": [["O", 0.9517, 0.8027, 0.5869], ["O", 0.466, 0.7178, 0.7181], ["La", 0.0613, 0.7897, 0.2612], ["La", 0.2268, 0.1704, 0.9382], ["La", 0.2553, 0.8479, 0.7794], ["La", 0.5843, 0.6139, 0.3825], ["Sr", 0.9668, 0.18, 0.7585], ["O", 0.0916, 0.3336, 0.4254], ["La", 0.8812, 0.442, 0.7398], ["O", 0.2292, 0.7611, 0.6007], ["O", 0.7661, 0.5382, 0.3477], ["La", 0.9995, 0.9679, 0.9537], ["La", 0.4077, 0.4025, 0.1333], ["La", 0.6384, 0.6187, 0.7065], ["O", 0.5187, 0.4483, 0.9805], ["O", 0.6755, 0.7336, 0.5281], ["O", 0.3088, 0.1054, 0.1038], ["La", 0.3642, 0.5982, 0.6042], ["O", 0.5573, 0.2359, 0.6883], ["La", 0.2915, 0.8591, 0.4442], ["La", 0.5469, 0.8632, 0.5937], ["O", 0.8423, 0.6047, 0.6467], ["O", 0.4392, 0.4864, 0.7457], ["Sr", 0.4214, 0.1109, 0.6132], ["O", 0.2115, 0.4919, 0.555], ["O", 0.774, 0.4624, 0.0804], ["O", 0.2969, 0.3637, 0.9639], ["La", 0.5404, 0.1153, 0.0991], ["O", 0.846, 0.0813, 0.4152], ["O", 0.5824, 0.6817, 0.9089], ["O", 0.4281, 0.7175, 0.4485], ["O", 0.6358, 0.7456, 0.2305], ["O", 0.066, 0.3549, 0.7548], ["O", 0.4613, 0.9642, 0.4352], ["La", 0.4069, 0.5996, 0.8896], ["La", 0.0738, 0.6649, 0.6755], ["La", 0.2934, 0.1961, 0.3012], ["La", 0.6854, 0.0989, 0.767], ["O", 0.6953, 0.2342, 0.1091], ["O", 0.994, 0.5725, 0.8281], ["O", 0.8966, 0.8426, 0.3468], ["La", 0.1696, 0.4854, 0.3753], ["O", 0.5574, 0.5239, 0.5508], ["La", 0.9145, 0.2591, 0.4396], ["La", 0.9205, 0.5141, 0.2016], ["O", 0.8731, 0.0094, 0.7781], ["O", 0.5426, 0.5014, 0.2267], ["O", 0.639, 0.9968, 0.2367], ["O", 0.1987, 0.9851, 0.9077], ["O", 0.0981, 0.8374, 0.0764], ["O", 0.2985, 0.2156, 0.7506], ["La", 0.5264, 0.8591, 0.8885], ["La", 0.853, 0.6819, 0.4635], ["O", 0.857, 0.8202, 0.9482], ["O", 0.3511, 0.7872, 0.9314], ["O", 0.6904, 0.4508, 0.767], ["O", 0.312, 0.2056, 0.4797], ["O", 0.6301, 0.0414, 0.5901], ["O", 0.4845, 0.9262, 0.0718], ["Sr", 0.6463, 0.6098, 0.0824], ["O", 0.2691, 0.3719, 0.258], ["La", 0.8468, 0.8292, 0.7562], ["O", 0.0416, 0.1635, 0.9544], ["O", 0.058, 0.523, 0.0616], ["La", 0.661, 0.0815, 0.4092], ["La", 0.9771, 0.9709, 0.4938], ["O", 0.1234, 0.9248, 0.3884], ["Sr", 0.895, 0.1993, 0.0999], ["O", 0.906, 0.7038, 0.1547], ["O", 0.4169, 0.9445, 0.7287], ["O", 0.8371, 0.325, 0.5997], ["La", 0.5, 0.8657, 0.2583], ["O", 0.2299, 0.6099, 0.7996], ["La", 0.6879, 0.3485, 0.949], ["O", 0.0306, 0.6171, 0.3523], ["La", 0.6476, 0.3572, 0.5827], ["O", 0.0551, 0.8029, 0.8077], ["O", 0.5622, 0.1734, 0.916], ["O", 0.2995, 0.8321, 0.252], ["O", 0.9027, 0.0065, 0.1116], ["La", 0.9988, 0.6945, 0.9808], ["La", 0.6876, 0.362, 0.252], ["La", 0.1778, 0.2878, 0.5981], ["La", 0.7973, 0.8699, 0.1797], ["O", 0.8004, 0.246, 0.841], ["La", 0.4441, 0.3162, 0.8226], ["O", 0.6832, 0.2682, 0.4166], ["O", 0.4687, 0.2459, 0.2228], ["O", 0.0368, 0.1494, 0.5703], ["O", 0.8843, 0.3265, 0.2562], ["La", 0.2814, 0.9091, 0.0732], ["O", 0.6624, 0.8845, 0.7576], ["La", 0.1387, 0.4594, 0.8964]]}, "structure_after_r2scan": {"lattice_angstrom": [[12.781, 0.377, 0.489], [0.377, 12.385, -0.205], [0.489, -0.205, 11.519]], "sites_fractional": [["O", 0.9232, 0.8088, 0.59], ["O", 0.4444, 0.7066, 0.734], ["La", 0.0551, 0.7759, 0.2659], ["La", 0.187, 0.1882, 0.9628], ["La", 0.2612, 0.8418, 0.7914], ["La", 0.5906, 0.6256, 0.3772], ["Sr", 0.931, 0.1797, 0.7885], ["O", 0.113, 0.2847, 0.4349], ["La", 0.8866, 0.476, 0.7414], ["O", 0.2557, 0.768, 0.5975], ["O", 0.7665, 0.5568, 0.3229], ["La", 0.0109, 0.957, 0.959], ["La", 0.417, 0.3924, 0.1542], ["La", 0.6341, 0.638, 0.7167], ["O", 0.5093, 0.4412, 0.973], ["O", 0.6746, 0.7197, 0.5208], ["O", 0.2134, 0.1169, 0.1466], ["La", 0.3743, 0.6018, 0.6007], ["O", 0.5524, 0.2226, 0.6609], ["La", 0.2771, 0.8996, 0.4567], ["La", 0.564, 0.8723, 0.5757], ["O", 0.8138, 0.6423, 0.6896], ["O", 0.3711, 0.4764, 0.7626], ["Sr", 0.4115, 0.113, 0.6111], ["O", 0.2086, 0.5253, 0.5797], ["O", 0.789, 0.4561, 0.0455], ["O", 0.3234, 0.3067, 0.0028], ["La", 0.5668, 0.1204, 0.104], ["O", 0.8611, 0.1049, 0.3676], ["O", 0.5668, 0.6909, 0.9194], ["O", 0.4636, 0.7685, 0.439], ["O", 0.6308, 0.7454, 0.2111], ["O", 0.043, 0.3393, 0.7246], ["O", 0.5136, 0.0023, 0.442], ["La", 0.3967, 0.612, 0.9066], ["La", 0.0839, 0.7133, 0.6124], ["La", 0.2685, 0.1998, 0.303], ["La", 0.6817, 0.0887, 0.7486], ["O", 0.7056, 0.24, 0.1181], ["O", 0.0262, 0.5899, 0.7531], ["O", 0.8843, 0.817, 0.3454], ["La", 0.1416, 0.4668, 0.4168], ["O", 0.5557, 0.5251, 0.5606], ["La", 0.9154, 0.2677, 0.4452], ["La", 0.9447, 0.4818, 0.1275], ["O", 0.8417, 0.0152, 0.8146], ["O", 0.5585, 0.4884, 0.2271], ["O", 0.6657, 0.9937, 0.2182], ["O", 0.1994, 0.0037, 0.9137], ["O", 0.1232, 0.8228, 0.0723], ["O", 0.2746, 0.2327, 0.7559], ["La", 0.5116, 0.8702, 0.8953], ["La", 0.8493, 0.6601, 0.4698], ["O", 0.8793, 0.796, 0.9657], ["O", 0.3533, 0.8017, 0.9543], ["O", 0.6907, 0.4717, 0.7822], ["O", 0.2703, 0.0995, 0.4805], ["O", 0.7194, 0.0073, 0.557], ["O", 0.4694, 0.9646, 0.0792], ["Sr", 0.6435, 0.5978, 0.0675], ["O", 0.2708, 0.3973, 0.2881], ["La", 0.8388, 0.8256, 0.7759], ["O", 0.0069, 0.1526, 0.9737], ["O", 0.0671, 0.4882, 0.972], ["La", 0.6749, 0.097, 0.3987], ["La", 0.9255, 0.9665, 0.4877], ["O", 0.1024, 0.8797, 0.4321], ["Sr", 0.885, 0.1509, 0.1565], ["O", 0.9641, 0.663, 0.1466], ["O", 0.4287, 0.9489, 0.7199], ["O", 0.85, 0.4213, 0.5603], ["La", 0.5108, 0.8856, 0.2643], ["O", 0.2264, 0.6484, 0.8434], ["La", 0.6818, 0.3427, 0.9362], ["O", 0.0435, 0.63, 0.411], ["La", 0.6596, 0.365, 0.6075], ["O", 0.0696, 0.8285, 0.7947], ["O", 0.5753, 0.1824, 0.9146], ["O", 0.3207, 0.874, 0.2686], ["O", 0.9259, 0.9598, 0.1383], ["La", 0.0512, 0.684, 0.9476], ["La", 0.7182, 0.3841, 0.2576], ["La", 0.1434, 0.2027, 0.608], ["La", 0.8075, 0.8338, 0.1652], ["O", 0.7624, 0.2544, 0.763], ["La", 0.4284, 0.3089, 0.8342], ["O", 0.7108, 0.2829, 0.4261], ["O", 0.4475, 0.2243, 0.2289], ["O", 0.9869, 0.1275, 0.5836], ["O", 0.911, 0.3332, 0.254], ["La", 0.2704, 0.931, 0.0932], ["O", 0.6562, 0.8692, 0.7596], ["La", 0.1701, 0.4637, 0.7843]]}, "run_times": ["r²SCAN and HSE06 on the channel's crystal in our DFT code (8 atoms): 26 s on 16 vCPUs (Intel Xeon).", "melt, quench and vibrations of the glass with PET-MAD, 6 runs (93 atoms): 1,514 to 1,642 s each on 4 vCPUs (AMD EPYC).", "r²SCAN relaxation of the glass in our DFT code, 6 runs (93 atoms): 165 to 1,077 s each on 16 vCPUs (AMD EPYC, Intel Xeon).", "levels of the glass in our DFT code, once with HSE06 and twice with dielectric-dependent PBE0, 6 runs (93 atoms): 235 to 712 s each on 16 vCPUs (AMD EPYC, Intel Xeon).", "melt and quench of the insulator on the channel with PET-MAD, 10 runs (202 atoms): 482 to 1,127 s each on 16 vCPUs (AMD EPYC, Intel Xeon).", "r²SCAN relaxation of the stack in our DFT code, 10 runs (202 atoms): 127 to 354 s each on 16 vCPUs (AMD EPYC, Intel Xeon)."]}